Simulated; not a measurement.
{"formula": "WMnAs2", "space_group": "Pmn2_1", "property": "magnetocrystalline anisotropy and orbital moments", "method": {"name": "r²SCAN with spin–orbit coupling, in the projected form, by second variation, summed by tetrahedra, without the spins' canting", "program": "dft", "known_error": "On 20 ferromagnetic metals in our tests, given their measured structures and orders, it had the measured easy direction for 16 and the anisotropy constant within a factor of two for 10, but another order can reverse its sign. r²SCAN has no unique form for spins that can tilt. On 60 random magnets with small cells, in the DFT code but with smearing, older PAW data and coarser k-meshes, the spin–orbit part in its multicollinear form, which we trust less, differed from the projected form's by a median of 21%, and had the other sign for 6."}, "notes": ["The anisotropy field is 2K/M, the magnetic hardness is √(K/μ₀M²), and the bound on the energy product is for a coercivity as large as that field.", "With so heavy an element, second variation can be a third off a self-consistent result.", "The anisotropy is for 0 K, and includes the dipolar energy. We haven't tested the orbital moments against measurements.", "An element's sites are numbered as they come in the structure.", "The remaining notes are on the crystal's structure and ground state.", "r²SCAN can give a metal moments that are too large, or that the real one lacks, and can choose the wrong order."], "structure": {"cell": {"a": 3.401, "b": 5.956, "c": 6.367}, "sites": [["W", "2a", 0, 0.2474, 0], ["Mn", "2a", 0, 0.747, 0.1195], ["As", "2a", 0, 0.0517, 0.3842], ["As", "2a", 0, 0.5498, 0.7332]], "relaxed_in": "r²SCAN", "starting_structure": "a calculated one from the Open Quantum Materials Database"}, "values": {"anisotropy_constant_MJ_per_m3": 5.38, "anisotropy_energy_meV_per_magnetic_atom": 2.2, "easy_axis": "a", "hard_axis": "b", "direction_is_clear_of_the_k_point_error": true, "anisotropy_field_T": 24, "magnetic_hardness_parameter": 4.67, "bound_on_the_energy_product_kJ_per_m3": 62, "spin_magnetisation_T": 0.56, "orbital_moments_μB": {"spins along a": {"W": 0.003, "Mn": 0.078, "As1": 0.007, "As2": 0.005}, "spins along c": {"W": 0.005, "Mn": 0.065, "As1": 0.006, "As2": 0.002}}}, "ground_state": {"method": "r²SCAN", "program": "dft", "energy_above_hull_meV_per_atom": 83, "magnetic_order": "ferromagnetic"}, "notes_on_the_results": {"notes": ["Spin–orbit coupling is added to the collinear state by second variation. In r²SCAN the spin moments within atomic spheres are W −0.10, Mn 3.36, As1 −0.08, As2 −0.08 μB.", "The easiest direction is a. Spins along c cost 2.16 meV per magnetic atom more, and along b, the hardest, 3.20. The barrier between the first two is K = 5.38 MJ/m³, to within about 0.18 from the k-points and how they are summed.", "In meV per magnetic atom, the energy along c less that along a is made of +2.00 from spin–orbit coupling in second variation with smearing, +0.14 from removing the smearing and +0.03 from the dipolar fields between the atoms (without a sample's shape). Half the change in each element's spin–orbit energy is W +1.98, Mn +0.06, As −0.16. That splits what two elements cause together equally between them, and would add up to the first part if second order were exact.", "Orbital moments are means over a site's atoms, projected on orthogonalised (Löwdin) atomic orbitals, in second variation, and positive where parallel to the atom's spin.", "The dipolar part is summed over the spin density of the run without spin–orbit coupling. It leaves out each atom's field on itself, taking an atom to be all the points that lie nearest to it.", "In its projected form, r²SCAN sees the spin density only along the direction that is being tested, so a tilt of the spins away from that direction has no exchange field. Symmetry lets the spins cant when they lie along some of these directions. The projected form leaves out the energy of that canting, which can exceed the whole anisotropy, and reverse its sign.", "The finest k-mesh has 3,024 points. The directions' energies are summed on it by tetrahedra, which have no smearing but converge more slowly with the k-mesh. The density, the spin and orbital moments and the elements' shares have a Gaussian smearing of 0.1 eV. The PAW data and the cutoff, of 528 eV, are the defaults of the DFT code."]}, "run_times": {"this_property": ["r²SCAN single point (8 atoms, 378 k-points, spin-polarised): 56 s on 4 vCPUs (Intel Xeon).", "NumPy and SciPy, dipolar sum over the spin density: 4 s on 4 vCPUs (Intel Xeon).", "r²SCAN single point with force-theorem magnetic anisotropy, continued from the converged state (8 atoms, 378 k-points, 3,024-point k-mesh for the non-self-consistent bands, spin-polarised): 7.4 min on 4 vCPUs (Intel Xeon).", "Together these used 34 vCPU-minutes."]}}